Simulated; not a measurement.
{"series": "Reductive elimination of H–X from SbH2X, in the gas", "what_changes": "the ligand X", "about": "These values are gathered from the members' own records, and the series may have further members that aren't given here. A pair of members is compared in the methods that have both. The methods disagree on it if two put it in opposite orders, each by more than any stated margin, and it's otherwise too close to tell if one is within that margin. Signs are counted likewise. A percentage is null where the mean size is within the margin. Agreement between methods doesn't show that they're right.", "quantities": [{"quantity": "the reaction's enthalpy at 298 K, in kJ/mol", "methods_and_checks": ["Single points, in Gaussian bases, on PBE0-D3(BJ) structures, with shared vibrational and spin–orbit terms. CCSD(T) is in a triple-zeta basis, with MP2's correction to quadruple zeta. A member may never have been made. The check that follows covers only the members that are marked as within it. On 16 measured enthalpies of reductive elimination (of H2, CH4, SiH4 or a halogen, mostly from groups 13 and 14), ωB97M-V is off by a mean of 11 kJ/mol (3.7%), and passes the marks that were set beforehand."], "members": [{"member": "SbH3 (X = H)", "ωB97M-V": 103.3, "PBE0-D3(BJ)": 108.2, "r²SCAN-D4": 99.5, "ωB97M(2)": 106.6, "CCSD(T)": 99.1}, {"member": "SbH2Me (X = Me)", "ωB97M-V": 58.7, "PBE0-D3(BJ)": 63.0, "r²SCAN-D4": 55.9, "ωB97M(2)": 63.0, "CCSD(T)": 57.5}, {"member": "SbH2Et (X = Et)", "ωB97M-V": 61.8, "PBE0-D3(BJ)": 66.4, "r²SCAN-D4": 59.7, "ωB97M(2)": 66.8, "CCSD(T)": 62.2}, {"member": "SbH2(nPr) (X = nPr, propyl)", "ωB97M-V": 63.2, "PBE0-D3(BJ)": 67.9, "r²SCAN-D4": 61.2, "ωB97M(2)": 68.8, "CCSD(T)": 64.2}, {"member": "SbH2(iPr) (X = iPr, isopropyl)", "ωB97M-V": 61.3, "PBE0-D3(BJ)": 66.0, "r²SCAN-D4": 59.5, "ωB97M(2)": 67.3, "CCSD(T)": 63.3}, {"member": "SbH2(iBu) (X = iBu, isobutyl)", "ωB97M-V": 61.2, "PBE0-D3(BJ)": 66.0, "r²SCAN-D4": 58.7, "ωB97M(2)": 67.0, "CCSD(T)": 62.8}, {"member": "SbH2(tBu) (X = tBu, tert-butyl)", "ωB97M-V": 61.3, "PBE0-D3(BJ)": 65.7, "r²SCAN-D4": 59.3, "ωB97M(2)": 68.1, "CCSD(T)": 64.5}, {"member": "SbH2(vinyl) (X = vinyl, vinyl)", "ωB97M-V": 66.3, "PBE0-D3(BJ)": 71.3, "r²SCAN-D4": 65.2, "ωB97M(2)": 71.9, "CCSD(T)": 65.7}, {"member": "SbH2Ph (X = Ph)", "ωB97M-V": 62.2, "PBE0-D3(BJ)": 67.3, "r²SCAN-D4": 60.8, "ωB97M(2)": 70.5, "CCSD(T)": 65.1}, {"member": "SbH2(SiH3) (X = SiH3, silyl)", "ωB97M-V": 116.0, "PBE0-D3(BJ)": 129.8, "r²SCAN-D4": 119.6, "ωB97M(2)": 120.4, "CCSD(T)": 114.3}, {"member": "SbH2(SiMe3) (X = SiMe3, trimethylsilyl)", "ωB97M-V": 118.4, "PBE0-D3(BJ)": 131.8, "r²SCAN-D4": 120.4, "ωB97M(2)": 124.1, "CCSD(T)": 118.5}, {"member": "SbH2F (X = F)", "ωB97M-V": 120.1, "PBE0-D3(BJ)": 116.0, "r²SCAN-D4": 122.7, "ωB97M(2)": 121.9, "CCSD(T)": 107.6}, {"member": "SbH2Cl (X = Cl)", "note": "The DFT code warned of the saddle in ωB97M-V (changed spin), so that method's value is less sure. Its own record has more doubts.", "ωB97M-V": 144.8, "PBE0-D3(BJ)": 148.6, "r²SCAN-D4": 145.7, "ωB97M(2)": 146.2, "CCSD(T)": 137.5}, {"member": "SbH2Br (X = Br)", "note": "In ωB97M-V, the saddle is a mixture of spins (⟨S²⟩ is 0.70, against 0.00 for a pure singlet), and its energy isn't corrected for that.", "ωB97M-V": 159.9, "PBE0-D3(BJ)": 166.5, "r²SCAN-D4": 161.6, "ωB97M(2)": 164.6, "CCSD(T)": 154.7}, {"member": "SbH2I (X = I)", "ωB97M-V": 169.9, "PBE0-D3(BJ)": 179.2, "r²SCAN-D4": 172.4, "ωB97M(2)": 176.1, "CCSD(T)": 166.5}, {"member": "SbH2(NCO) (X = NCO, isocyanato)", "ωB97M-V": 105.4, "PBE0-D3(BJ)": 106.4, "r²SCAN-D4": 103.1, "ωB97M(2)": 111.7, "CCSD(T)": 103.6}, {"member": "SbH2(NH2) (X = NH2, amido)", "ωB97M-V": 65.4, "PBE0-D3(BJ)": 66.9, "r²SCAN-D4": 64.6, "ωB97M(2)": 70.1, "CCSD(T)": 62.5}, {"member": "SbH2(NHMe) (X = NHMe, methylamido)", "ωB97M-V": 73.1, "PBE0-D3(BJ)": 74.8, "r²SCAN-D4": 73.0, "ωB97M(2)": 79.1, "CCSD(T)": 72.1}, {"member": "SbH2(NHtBu) (X = NHtBu, tert-butylamido)", "ωB97M-V": 69.4, "PBE0-D3(BJ)": 71.5, "r²SCAN-D4": 67.7, "ωB97M(2)": 76.0, "CCSD(T)": 69.9}, {"member": "SbH2(NMe2) (X = NMe2, dimethylamido)", "ωB97M-V": 71.3, "PBE0-D3(BJ)": 73.0, "r²SCAN-D4": 70.9, "ωB97M(2)": 78.6, "CCSD(T)": 72.4}, {"member": "SbH2(NEtMe) (X = NEtMe, ethylmethylamido)", "ωB97M-V": 69.2, "PBE0-D3(BJ)": 71.0, "r²SCAN-D4": 68.3, "ωB97M(2)": 76.3, "CCSD(T)": 70.5}, {"member": "SbH2(NEt2) (X = NEt2, diethylamido)", "ωB97M-V": 65.7, "PBE0-D3(BJ)": 67.5, "r²SCAN-D4": 63.8, "ωB97M(2)": 72.9, "CCSD(T)": 67.5}, {"member": "SbH2(NiPr2) (X = NiPr2, diisopropylamido)", "ωB97M-V": 61.3, "PBE0-D3(BJ)": 63.2, "r²SCAN-D4": 57.9, "ωB97M(2)": 68.3, "CCSD(T)": 62.3}, {"member": "SbH2(OH) (X = OH, hydroxo)", "ωB97M-V": 85.0, "PBE0-D3(BJ)": 83.7, "r²SCAN-D4": 86.5, "ωB97M(2)": 89.5, "CCSD(T)": 78.8}, {"member": "SbH2(OMe) (X = OMe, methoxo)", "ωB97M-V": 94.1, "PBE0-D3(BJ)": 92.8, "r²SCAN-D4": 95.9, "ωB97M(2)": 100.2, "CCSD(T)": 91.0}, {"member": "SbH2(OEt) (X = OEt, ethoxo)", "ωB97M-V": 95.5, "PBE0-D3(BJ)": 94.4, "r²SCAN-D4": 97.4, "ωB97M(2)": 102.3, "CCSD(T)": 93.5}, {"member": "SbH2(OiPr) (X = OiPr, isopropoxo)", "ωB97M-V": 92.8, "PBE0-D3(BJ)": 91.9, "r²SCAN-D4": 93.7, "ωB97M(2)": 99.9, "CCSD(T)": 91.5}, {"member": "SbH2(OtBu) (X = OtBu, tert-butoxo)", "ωB97M-V": 86.9, "PBE0-D3(BJ)": 86.2, "r²SCAN-D4": 87.2, "ωB97M(2)": 93.6, "CCSD(T)": 85.7}, {"member": "SbH2(OSiMe3) (X = OSiMe3, trimethylsiloxo)", "ωB97M-V": 101.8, "PBE0-D3(BJ)": 100.9, "r²SCAN-D4": 100.9, "ωB97M(2)": 107.6, "CCSD(T)": 99.8}, {"member": "SbH2(SH) (X = SH, sulfanyl)", "ωB97M-V": 126.1, "PBE0-D3(BJ)": 134.4, "r²SCAN-D4": 128.9, "ωB97M(2)": 129.9, "CCSD(T)": 122.8}, {"member": "SbH2(SMe) (X = SMe, methanethiolato)", "ωB97M-V": 128.8, "PBE0-D3(BJ)": 137.1, "r²SCAN-D4": 131.9, "ωB97M(2)": 133.5, "CCSD(T)": 126.9}], "agreement": {"margin": 4.0, "all methods": {"on_each_member's_sign": {"agree": 31, "disagree": 0}, "on_each_pair's_order": {"agree": 381, "disagree": 1, "too_close_to_tell": 83}}, "PBE0-D3(BJ) against ωB97M-V": {"on_each_member's_sign": {"agree": 31, "disagree": 0}, "on_each_pair's_order": {"agree": 390, "disagree": 1, "too_close_to_tell": 74}, "mean_difference": 3.52, "mean_absolute_difference_as_percent_of_the_mean_size": 4.6, "mean_absolute_difference_in_changes_between_members_as_percent_of_their_mean_size": 13.2}, "r²SCAN-D4 against ωB97M-V": {"on_each_member's_sign": {"agree": 31, "disagree": 0}, "on_each_pair's_order": {"agree": 402, "disagree": 0, "too_close_to_tell": 63}, "mean_difference": -0.203, "mean_absolute_difference_as_percent_of_the_mean_size": 2.0, "mean_absolute_difference_in_changes_between_members_as_percent_of_their_mean_size": 7.0}, "ωB97M(2) against ωB97M-V": {"on_each_member's_sign": {"agree": 31, "disagree": 0}, "on_each_pair's_order": {"agree": 398, "disagree": 0, "too_close_to_tell": 67}, "mean_difference": 5.57, "mean_absolute_difference_as_percent_of_the_mean_size": 6.1, "mean_absolute_difference_in_changes_between_members_as_percent_of_their_mean_size": 5.0}, "CCSD(T) against ωB97M-V": {"on_each_member's_sign": {"agree": 31, "disagree": 0}, "on_each_pair's_order": {"agree": 393, "disagree": 1, "too_close_to_tell": 71}, "mean_difference": -1.48, "mean_absolute_difference_as_percent_of_the_mean_size": 2.8, "mean_absolute_difference_in_changes_between_members_as_percent_of_their_mean_size": 10.1}}}, {"quantity": "the saddle point's enthalpy over the separate reactants at 298 K, in kJ/mol", "methods_and_checks": ["Single points, in Gaussian bases, on PBE0-D3(BJ) structures, with shared vibrational and spin–orbit terms. CCSD(T) is in a triple-zeta basis, with MP2's correction to quadruple zeta. A member may never have been made. The check that follows covers only the members that are marked as within it. A check on 9 measured activation energies (of β-hydride elimination from alkyls of B, Al and Ga, and of the decay of SiH4, Si2H6 and GeH4) missed its marks, as only 5 gave a saddle in PBE0. With ωB97M-V added for such saddles, 9 of the same cases give one, and ωB97M-V is off by a mean of 10 kJ/mol (6.3%), and most on Si2H6, whose saddle lies under its products. Its changes between like molecules are 83% off, and too few are clear for a verdict."], "members": [{"member": "SbH2Me (X = Me)", "note": "The saddle is a singlet, and leads to products of that spin or to their complex. Reaching the triplet product needs a change of spin, and a saddle in that spin may lie lower.", "ωB97M-V": 185.7, "PBE0-D3(BJ)": 179.1, "r²SCAN-D4": 176.6, "ωB97M(2)": 186.9, "CCSD(T)": 184.2}, {"member": "SbH2Et (X = Et)", "note": "The saddle is a singlet, and leads to products of that spin or to their complex. Reaching the triplet product needs a change of spin, and a saddle in that spin may lie lower.", "ωB97M-V": 179.5, "PBE0-D3(BJ)": 172.6, "r²SCAN-D4": 169.4, "ωB97M(2)": 180.0, "CCSD(T)": 177.5}, {"member": "SbH2(nPr) (X = nPr, propyl)", "note": "The saddle is a singlet, and leads to products of that spin or to their complex. Reaching the triplet product needs a change of spin, and a saddle in that spin may lie lower.", "ωB97M-V": 180.3, "PBE0-D3(BJ)": 173.4, "r²SCAN-D4": 170.3, "ωB97M(2)": 180.6, "CCSD(T)": 178.2}, {"member": "SbH2(iPr) (X = iPr, isopropyl)", "note": "The saddle is a singlet, and leads to products of that spin or to their complex. Reaching the triplet product needs a change of spin, and a saddle in that spin may lie lower.", "ωB97M-V": 174.7, "PBE0-D3(BJ)": 166.8, "r²SCAN-D4": 162.4, "ωB97M(2)": 173.6, "CCSD(T)": 170.7}, {"member": "SbH2(iBu) (X = iBu, isobutyl)", "note": "The saddle is a singlet, and leads to products of that spin or to their complex. Reaching the triplet product needs a change of spin, and a saddle in that spin may lie lower.", "ωB97M-V": 178.4, "PBE0-D3(BJ)": 171.7, "r²SCAN-D4": 168.2, "ωB97M(2)": 178.4, "CCSD(T)": 176.0}, {"member": "SbH2(tBu) (X = tBu, tert-butyl)", "note": "The saddle is a singlet, and leads to products of that spin or to their complex. Reaching the triplet product needs a change of spin, and a saddle in that spin may lie lower.", "ωB97M-V": 180.2, "PBE0-D3(BJ)": 172.2, "r²SCAN-D4": 167.6, "ωB97M(2)": 178.8, "CCSD(T)": 175.4}, {"member": "SbH2(vinyl) (X = vinyl, vinyl)", "note": "The saddle is a singlet, and leads to products of that spin or to their complex. Reaching the triplet product needs a change of spin, and a saddle in that spin may lie lower.", "ωB97M-V": 148.6, "PBE0-D3(BJ)": 129.6, "r²SCAN-D4": 120.9, "ωB97M(2)": 146.8, "CCSD(T)": 139.2}, {"member": "SbH2Ph (X = Ph)", "note": "The saddle is a singlet, and leads to products of that spin or to their complex. Reaching the triplet product needs a change of spin, and a saddle in that spin may lie lower.", "ωB97M-V": 153.1, "PBE0-D3(BJ)": 136.9, "r²SCAN-D4": 128.6, "ωB97M(2)": 151.0, "CCSD(T)": 146.0}, {"member": "SbH2F (X = F)", "note": "The saddle is a singlet, and leads to products of that spin or to their complex. Reaching the triplet product needs a change of spin, and a saddle in that spin may lie lower.", "ωB97M-V": 223.3, "PBE0-D3(BJ)": 217.9, "r²SCAN-D4": 216.1, "ωB97M(2)": 225.8, "CCSD(T)": 223.2}, {"member": "SbH2Cl (X = Cl)", "note": "PBE0-D3(BJ) gave no saddle here that could be followed down to both sides, so for this barrier the structures and vibrations of the saddle and the reactants are ωB97M-V's. The saddle is a singlet, and leads to products of that spin or to their complex. Reaching the triplet product needs a change of spin, and a saddle in that spin may lie lower. The DFT code warned of the saddle in ωB97M-V (changed spin), so that method's value is less sure. The DFT code warned of the saddle in ωB97M(2) (changed spin), so that method's value is less sure. The DFT code warned of the saddle in r²SCAN-D4 (changed spin), so that method's value is less sure.", "ωB97M-V": 203.9, "PBE0-D3(BJ)": 199.5, "r²SCAN-D4": 198.2, "ωB97M(2)": 206.0, "CCSD(T)": 203.1}, {"member": "SbH2Br (X = Br)", "note": "The saddle is a singlet, and leads to products of that spin or to their complex. Reaching the triplet product needs a change of spin, and a saddle in that spin may lie lower. In ωB97M-V, the saddle is a mixture of spins (⟨S²⟩ is 0.70, against 0.00 for a pure singlet), and its energy isn't corrected for that.", "ωB97M-V": 205.1, "PBE0-D3(BJ)": 196.3, "r²SCAN-D4": 189.4, "ωB97M(2)": 215.3, "CCSD(T)": 213.1}, {"member": "SbH2(NCO) (X = NCO, isocyanato)", "note": "The saddle is a singlet, and leads to products of that spin or to their complex. Reaching the triplet product needs a change of spin, and a saddle in that spin may lie lower.", "ωB97M-V": 203.6, "PBE0-D3(BJ)": 191.1, "r²SCAN-D4": 186.3, "ωB97M(2)": 204.6, "CCSD(T)": 200.9}, {"member": "SbH2(NH2) (X = NH2, amido)", "note": "The saddle is a singlet, and leads to products of that spin or to their complex. Reaching the triplet product needs a change of spin, and a saddle in that spin may lie lower.", "ωB97M-V": 192.5, "PBE0-D3(BJ)": 181.0, "r²SCAN-D4": 176.7, "ωB97M(2)": 192.2, "CCSD(T)": 186.8}, {"member": "SbH2(NHMe) (X = NHMe, methylamido)", "note": "The saddle is a singlet, and leads to products of that spin or to their complex. Reaching the triplet product needs a change of spin, and a saddle in that spin may lie lower.", "ωB97M-V": 183.0, "PBE0-D3(BJ)": 170.4, "r²SCAN-D4": 164.9, "ωB97M(2)": 180.8, "CCSD(T)": 175.1}, {"member": "SbH2(NHtBu) (X = NHtBu, tert-butylamido)", "note": "The saddle is a singlet, and leads to products of that spin or to their complex. Reaching the triplet product needs a change of spin, and a saddle in that spin may lie lower.", "ωB97M-V": 179.5, "PBE0-D3(BJ)": 166.0, "r²SCAN-D4": 159.7, "ωB97M(2)": 175.6, "CCSD(T)": 170.3}, {"member": "SbH2(NMe2) (X = NMe2, dimethylamido)", "note": "The saddle is a singlet, and leads to products of that spin or to their complex. Reaching the triplet product needs a change of spin, and a saddle in that spin may lie lower.", "ωB97M-V": 168.8, "PBE0-D3(BJ)": 156.3, "r²SCAN-D4": 150.2, "ωB97M(2)": 165.4, "CCSD(T)": 159.8}, {"member": "SbH2(NEtMe) (X = NEtMe, ethylmethylamido)", "note": "The saddle is a singlet, and leads to products of that spin or to their complex. Reaching the triplet product needs a change of spin, and a saddle in that spin may lie lower.", "ωB97M-V": 168.9, "PBE0-D3(BJ)": 155.9, "r²SCAN-D4": 149.8, "ωB97M(2)": 165.0, "CCSD(T)": 159.3}, {"member": "SbH2(NEt2) (X = NEt2, diethylamido)", "note": "The saddle is a singlet, and leads to products of that spin or to their complex. Reaching the triplet product needs a change of spin, and a saddle in that spin may lie lower.", "ωB97M-V": 166.1, "PBE0-D3(BJ)": 153.3, "r²SCAN-D4": 146.6, "ωB97M(2)": 161.5, "CCSD(T)": 156.0}, {"member": "SbH2(NiPr2) (X = NiPr2, diisopropylamido)", "note": "The saddle is a singlet, and leads to products of that spin or to their complex. Reaching the triplet product needs a change of spin, and a saddle in that spin may lie lower.", "ωB97M-V": 166.6, "PBE0-D3(BJ)": 153.4, "r²SCAN-D4": 146.3, "ωB97M(2)": 161.1, "CCSD(T)": 155.1}, {"member": "SbH2(OH) (X = OH, hydroxo)", "note": "The saddle is a singlet, and leads to products of that spin or to their complex. Reaching the triplet product needs a change of spin, and a saddle in that spin may lie lower.", "ωB97M-V": 205.2, "PBE0-D3(BJ)": 195.7, "r²SCAN-D4": 190.5, "ωB97M(2)": 204.7, "CCSD(T)": 199.6}, {"member": "SbH2(OMe) (X = OMe, methoxo)", "note": "The saddle is a singlet, and leads to products of that spin or to their complex. Reaching the triplet product needs a change of spin, and a saddle in that spin may lie lower.", "ωB97M-V": 197.7, "PBE0-D3(BJ)": 188.0, "r²SCAN-D4": 182.3, "ωB97M(2)": 195.7, "CCSD(T)": 190.9}, {"member": "SbH2(OEt) (X = OEt, ethoxo)", "note": "The saddle is a singlet, and leads to products of that spin or to their complex. Reaching the triplet product needs a change of spin, and a saddle in that spin may lie lower.", "ωB97M-V": 197.6, "PBE0-D3(BJ)": 187.8, "r²SCAN-D4": 182.0, "ωB97M(2)": 195.3, "CCSD(T)": 190.6}, {"member": "SbH2(OiPr) (X = OiPr, isopropoxo)", "note": "The saddle is a singlet, and leads to products of that spin or to their complex. Reaching the triplet product needs a change of spin, and a saddle in that spin may lie lower.", "ωB97M-V": 192.9, "PBE0-D3(BJ)": 183.0, "r²SCAN-D4": 176.6, "ωB97M(2)": 190.2, "CCSD(T)": 186.0}, {"member": "SbH2(OtBu) (X = OtBu, tert-butoxo)", "note": "The saddle is a singlet, and leads to products of that spin or to their complex. Reaching the triplet product needs a change of spin, and a saddle in that spin may lie lower.", "ωB97M-V": 193.4, "PBE0-D3(BJ)": 183.3, "r²SCAN-D4": 177.1, "ωB97M(2)": 190.3, "CCSD(T)": 186.4}, {"member": "SbH2(OSiMe3) (X = OSiMe3, trimethylsiloxo)", "note": "The saddle is a singlet, and leads to products of that spin or to their complex. Reaching the triplet product needs a change of spin, and a saddle in that spin may lie lower.", "ωB97M-V": 205.5, "PBE0-D3(BJ)": 196.1, "r²SCAN-D4": 191.9, "ωB97M(2)": 203.9, "CCSD(T)": 200.4}, {"member": "SbH2(SH) (X = SH, sulfanyl)", "note": "The saddle is a singlet, and leads to products of that spin or to their complex. Reaching the triplet product needs a change of spin, and a saddle in that spin may lie lower.", "ωB97M-V": 168.8, "PBE0-D3(BJ)": 163.5, "r²SCAN-D4": 163.0, "ωB97M(2)": 169.9, "CCSD(T)": 168.6}, {"member": "SbH2(SMe) (X = SMe, methanethiolato)", "note": "The saddle is a singlet, and leads to products of that spin or to their complex. Reaching the triplet product needs a change of spin, and a saddle in that spin may lie lower.", "ωB97M-V": 158.7, "PBE0-D3(BJ)": 146.9, "r²SCAN-D4": 143.3, "ωB97M(2)": 157.4, "CCSD(T)": 153.2}], "agreement": {"margin": 4.0, "all methods": {"on_each_member's_sign": {"agree": 27, "disagree": 0}, "on_each_pair's_order": {"agree": 296, "disagree": 1, "too_close_to_tell": 54}}, "PBE0-D3(BJ) against ωB97M-V": {"on_each_member's_sign": {"agree": 27, "disagree": 0}, "on_each_pair's_order": {"agree": 302, "disagree": 0, "too_close_to_tell": 49}, "mean_difference": -10.1, "mean_absolute_difference_as_percent_of_the_mean_size": 5.5, "mean_absolute_difference_in_changes_between_members_as_percent_of_their_mean_size": 18.7}, "r²SCAN-D4 against ωB97M-V": {"on_each_member's_sign": {"agree": 27, "disagree": 0}, "on_each_pair's_order": {"agree": 299, "disagree": 0, "too_close_to_tell": 52}, "mean_difference": -15.1, "mean_absolute_difference_as_percent_of_the_mean_size": 8.2, "mean_absolute_difference_in_changes_between_members_as_percent_of_their_mean_size": 28.5}, "ωB97M(2) against ωB97M-V": {"on_each_member's_sign": {"agree": 27, "disagree": 0}, "on_each_pair's_order": {"agree": 303, "disagree": 0, "too_close_to_tell": 48}, "mean_difference": -0.919, "mean_absolute_difference_as_percent_of_the_mean_size": 1.3, "mean_absolute_difference_in_changes_between_members_as_percent_of_their_mean_size": 14.7}, "CCSD(T) against ωB97M-V": {"on_each_member's_sign": {"agree": 27, "disagree": 0}, "on_each_pair's_order": {"agree": 301, "disagree": 0, "too_close_to_tell": 50}, "mean_difference": -5.04, "mean_absolute_difference_as_percent_of_the_mean_size": 3.1, "mean_absolute_difference_in_changes_between_members_as_percent_of_their_mean_size": 21.7}}}]}